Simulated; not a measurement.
{"conductor": "Mo (bcc)", "boundary": "Σ5 (001) twist boundary", "disorientation_deg": 36.9, "guest": "Ta", "series": ["The resistance that guests add to the Σ5 (001) twist boundary of Mo (bcc)", "The resistance that Ta adds to conductors' grain boundaries"], "method": "Landauer transmission at zero bias between two semi-infinite perfect crystals, from plane-wave PAW DFT in our DFT code, in r²SCAN, PBEsol and LAK (the meta-GGA of Lebeda, Aschebrock and Kümmel), all on one structure. The junction's potential comes from a slab of 166 atoms, with about 15 Å or more of each crystal, k-points that span 38 Å or more, a Gaussian smearing of 0.1 eV and no search for lower electronic states. Each crystal's potential comes from a bulk run of its own. The plane waves fade out smoothly around 450 eV in r²SCAN, 300 eV in PBEsol and 570 eV in LAK. The conductance per area, G, is averaged over the electrons' energies at 300 K, with the atoms at rest, and is summed over 648 inequivalent k-points in r²SCAN, which the program refined. With G₁ and G₂ the perfect crystals' ballistic conductances, the specific resistance is 1/G − (1/G₁ + 1/G₂)/2, a formula that takes the arriving electrons' directions to be randomised. 1 fΩ m² is 10⁻¹⁵ Ω m². Those sizes and methods are of the cell with 2.01 guests per nm². The clean boundary has the same cutoffs, in its own repeat.", "structure_found_by": "The clean boundary is flat, ordered and at 0 K. 1,030 trials on interatomic potentials, ranked by the learned potential PET-MAD, proposed its forms. r²SCAN relaxed the best in a periodic bicrystal, whose boundaries are about 13 Å apart, and this is the lowest that ended soundly, or the simplest that ties with it. It was then set between two perfect crystals at r²SCAN's lattice, which were held at the offset of that bicrystal's grains, and r²SCAN relaxed the 21 Å between them again, in a slab with about 7 Å or more of each. At 1.01 guests per nm², a learned potential proposed the guest's sites, r²SCAN relaxed 7 of them, and the lowest sound one was taken. Each denser cell starts from that site in a smaller repeat, with no new search, so it needn't be the lowest form at its coverage, and whether it would form wasn't calculated. Every cell was relaxed as a bicrystal with guests at one of its two boundaries, whose grains could part and slide, and then between perfect crystals as the clean one was. The guests are an ordered array, and not a random one. The dilute guest had no moment over 0.1 μB, so no cell has spin.", "tests": "On 15 ordered grain boundaries in 11 conductors, 25 Å of each crystal in the slab changed the resistance by at most 0.5%. Relaxing a region about 10 Å thicker around each of those boundaries changed its resistance by at most 2%. As a second code, SIESTA with TBtrans repeated 200 of our smaller ordered boundaries in PBEsol, on the same structures and by the same formula. Of those, 95 had a guest, and 183 were drawn at random. It gave no result on 2 more. Our DFT code's whole resistance differed from SIESTA's by a median 1.3%, and by at most 20%. In seven null tests, in which the guest was the host's own atom in a shaken supercell, the resistance came within 1.5% of the clean boundary's, and our margin for a real change is twice that. Without the refined run, what the guests add in the main method moved by a median 0.2% of the clean boundary's resistance, and by at most 3%, in 51 cells of 19 cases. A null test at copper's coherent twin was then 3.6% off, so without that run the margin is 7% at a boundary that reflects under a tenth.", "lab_check": "We found no usable measurement of what a known amount of an impurity adds to a boundary's resistance. On elemental metals' clean boundaries this method missed its lab check, as in earlier studies, since real polycrystals resisted up to several times as much.", "the_dilute_site": {"about": "In r²SCAN, PBEsol and RPBE, on r²SCAN's structures, scaled to each method's lattice, at a fixed length and at 0 K. A negative energy favours the boundary over the guest's lowest site in the bulk. In 20 tests, twice the area moved such an energy by about 0.04 eV on average (3 to 6% of the mean size), and by 0.2 eV at most. The lab check above isn't of these energies.", "sort": "in place of Mo", "distance_from_the_boundary's_plane_A": 0.0, "segregation_energy_eV": {"r²SCAN": -0.06, "PBEsol": -0.04, "RPBE": -0.05}}, "by_coverage": [{"guests_per_nm2": 1.01, "guests'_spacing_along_their_rows_and_between_those_A": [10.0, 9.9], "doubts": ["Some of these results are doubtful; see the notes after them."], "results": {"r²SCAN": {"specific_resistance_fOhm_m2": 1.13, "conductance_per_fOhm_m2": 0.5157, "perfect_crystal's_ballistic_conductance_per_fOhm_m2": 1.24, "percent_of_channels_reflected": 58.3, "percent_that_must_reflect_for_want_of_a_channel_at_the_same_wavevector_of_this_cell": 4.0, "program's_estimate_of_the_k_sum's_error_in_the_conductance_percent": 0.9}, "PBEsol": {"specific_resistance_fOhm_m2": 1.08, "conductance_per_fOhm_m2": 0.5355, "perfect_crystal's_ballistic_conductance_per_fOhm_m2": 1.27, "percent_of_channels_reflected": 57.9, "percent_that_must_reflect_for_want_of_a_channel_at_the_same_wavevector_of_this_cell": 4.0, "program's_estimate_of_the_k_sum's_error_in_the_conductance_percent": 0.8}, "LAK": {"specific_resistance_fOhm_m2": 1.21, "conductance_per_fOhm_m2": 0.4896, "perfect_crystal's_ballistic_conductance_per_fOhm_m2": 1.2, "percent_of_channels_reflected": 59.0, "percent_that_must_reflect_for_want_of_a_channel_at_the_same_wavevector_of_this_cell": 3.0, "program's_estimate_of_the_k_sum's_error_in_the_conductance_percent": 0.8}}, "clean_boundary's_specific_resistance_fOhm_m2": {"r²SCAN": 1.12, "PBEsol": 1.07, "LAK": 1.19}, "added_resistance_fOhm_m2": {"r²SCAN": 0.01, "PBEsol": 0.01, "LAK": 0.02}, "added_as_percent_of_the_clean": {"r²SCAN": 1, "PBEsol": 1, "LAK": 1}, "agreement": "The change is within our margin of 3% in every method.", "in_r²SCAN": {"guest's_neighbours_within_1.25_times_its_shortest_bonds_A": {"Mo": [2.72, 2.72, 2.86, 2.86, 2.91, 2.91, 2.95, 2.95, 3.02, 3.02, 3.25, 3.25]}, "widening_over_the_clean_boundary_A": 0.02, "grains'_slide_from_the_start_A": 0.02, "largest_change_in_a_distance_under_3.5_A_from_the_start_A": 0.02, "guest's_Bader_charge_e": 0.73}, "notes_on_the_results": {"doubts": ["In r²SCAN and PBEsol and LAK this cell or the clean one lacks the second, refined self-consistent run, so their difference is less sure.", "In the transmission's longer slab r²SCAN leaves a force of 0.11 eV/Å on a relaxed atom."]}}, {"guests_per_nm2": 2.01, "guests'_spacing_along_their_rows_and_between_those_A": [7.0, 7.1], "doubts": ["Some of these results are doubtful; see the notes after them."], "results": {"r²SCAN": {"specific_resistance_fOhm_m2": 1.17, "conductance_per_fOhm_m2": 0.5047, "perfect_crystal's_ballistic_conductance_per_fOhm_m2": 1.24, "percent_of_channels_reflected": 59.2, "percent_that_must_reflect_for_want_of_a_channel_at_the_same_wavevector_of_this_cell": 7.0, "program's_estimate_of_the_k_sum's_error_in_the_conductance_percent": 0.8}, "PBEsol": {"specific_resistance_fOhm_m2": 1.11, "conductance_per_fOhm_m2": 0.5269, "perfect_crystal's_ballistic_conductance_per_fOhm_m2": 1.27, "percent_of_channels_reflected": 58.6, "percent_that_must_reflect_for_want_of_a_channel_at_the_same_wavevector_of_this_cell": 7.0, "program's_estimate_of_the_k_sum's_error_in_the_conductance_percent": 0.8}, "LAK": {"specific_resistance_fOhm_m2": 1.26, "conductance_per_fOhm_m2": 0.478, "perfect_crystal's_ballistic_conductance_per_fOhm_m2": 1.2, "percent_of_channels_reflected": 60.0, "percent_that_must_reflect_for_want_of_a_channel_at_the_same_wavevector_of_this_cell": 6.0, "program's_estimate_of_the_k_sum's_error_in_the_conductance_percent": 0.9}}, "clean_boundary's_specific_resistance_fOhm_m2": {"r²SCAN": 1.12, "PBEsol": 1.07, "LAK": 1.19}, "added_resistance_fOhm_m2": {"r²SCAN": 0.06, "PBEsol": 0.04, "LAK": 0.07}, "added_as_percent_of_the_clean": {"r²SCAN": 5, "PBEsol": 4, "LAK": 6}, "agreement": "All 3 methods with a value have it raise the resistance, by 4% to 6%.", "in_r²SCAN": {"guest's_neighbours_within_1.25_times_its_shortest_bonds_A": {"Mo": [2.72, 2.73, 2.86, 2.86, 2.91, 2.92, 2.94, 2.94, 3.01, 3.01, 3.24, 3.24]}, "widening_over_the_clean_boundary_A": 0.05, "grains'_slide_from_the_start_A": 0.04, "largest_change_in_a_distance_under_3.5_A_from_the_start_A": 0.05, "guest's_Bader_charge_e": 0.72}, "notes_on_the_results": {"doubts": ["In r²SCAN and PBEsol and LAK this cell or the clean one lacks the second, refined self-consistent run, so their difference is less sure.", "In the transmission's longer slab r²SCAN leaves a force of 0.11 eV/Å on a relaxed atom."]}}], "the_boundary": {"about": "In r²SCAN, for the clean boundary in the periodic bicrystal. A bond joins atoms within 3.8 Å. An atom is disturbed if its neighbours lie, as a root mean square, over a tenth of the shortest bond from their places in either grain.", "lattice_constants_A": [3.151, 3.151, 3.151], "energy_J_m2": 2.285, "excess_volume_A3_per_A2": 0.18, "repeat's_area_A2": 49.6, "the_boundary's_plane_is": "no mirror or glide plane", "disturbed_atoms_per_nm2": 36.3, "net_bonds_missing_per_nm2": 8.1, "shortest_distances_A": {"bicrystal": {"Mo–Mo": 2.51}, "bulk": {"Mo–Mo": 2.73}}}, "structure_at_2.01_guests_per_nm2": {"guest's_place_among_the_atoms_between_counted_from_0": 32, "repeat_in_the_plane_A": [[4.9818, -4.9818, 0.0], [4.9818, 4.9818, 0.0]], "lower_crystal": {"fills_the_heights_below_A": 2.611, "vectors_A": [[2.9891, -0.9964, 0.0], [0.9964, 2.9891, 0.0], [-1.9927, -0.9964, 1.5754]], "atoms_A": [["Mo", 1.497, -0.497, 6.549]]}, "atoms_between_A": [["Mo", 5.482, 1.494, 3.404], ["Mo", 1.496, -0.498, 3.404], ["Mo", 2.494, 2.49, 3.407], ["Mo", 8.471, 0.499, 3.407], ["Mo", 4.487, -1.495, 3.404], ["Mo", 3.487, 0.501, 4.964], ["Mo", 4.487, 3.487, 4.973], ["Mo", 5.483, -3.487, 4.963], ["Mo", 6.478, -0.498, 4.974], ["Mo", 2.497, -2.492, 4.965], ["Mo", 1.493, -0.499, 6.552], ["Mo", 4.487, -1.496, 6.551], ["Mo", 2.494, 2.492, 6.559], ["Mo", 5.482, 1.493, 6.558], ["Mo", 8.47, 0.495, 6.561], ["Mo", 5.484, -3.489, 8.097], ["Mo", 3.486, 0.499, 8.101], ["Mo", 2.498, -2.491, 8.107], ["Mo", 6.477, -0.489, 8.149], ["Mo", 4.49, 3.478, 8.146], ["Mo", 4.505, -1.505, 9.686], ["Mo", 1.479, -0.498, 9.696], ["Mo", 5.483, 1.49, 9.703], ["Mo", 7.487, -2.451, 9.702], ["Mo", 8.461, 0.463, 9.704], ["Mo", 5.481, -3.468, 11.134], ["Mo", 3.422, 0.445, 11.152], ["Mo", 2.594, -2.433, 11.186], ["Mo", 4.61, 3.35, 11.36], ["Mo", 6.342, -0.366, 11.375], ["Mo", 8.518, 0.233, 12.725], ["Mo", 7.408, -2.279, 12.74], ["Ta", 1.422, -0.107, 13.12], ["Mo", 4.557, -1.957, 13.122], ["Mo", 4.232, 0.897, 13.5], ["Mo", 6.745, 2.007, 13.515], ["Mo", 6.145, -0.168, 14.866], ["Mo", 4.88, 3.081, 14.881], ["Mo", 4.078, -3.917, 15.055], ["Mo", 1.975, 1.893, 15.089], ["Mo", 3.044, -1.029, 15.107], ["Mo", 6.975, 1.951, 16.536], ["Mo", 8.002, -1.028, 16.537], ["Mo", 4.06, 0.976, 16.539], ["Mo", 1.032, -0.049, 16.544], ["Mo", 5.007, -2.006, 16.555], ["Mo", 5.008, 2.961, 18.095], ["Mo", 6.022, -0.033, 18.091], ["Mo", 4.021, -4.013, 18.133], ["Mo", 2.029, 1.958, 18.14], ["Mo", 3.022, -1.026, 18.143], ["Mo", 7.007, 1.96, 19.68], ["Mo", 8.005, -1.029, 19.682], ["Mo", 4.022, 0.966, 19.682], ["Mo", 5.016, -2.023, 19.689], ["Mo", 1.031, -0.036, 19.689], ["Mo", 6.014, -0.032, 21.267], ["Mo", 5.017, 2.959, 21.267], ["Mo", 4.02, -4.014, 21.276], ["Mo", 3.025, -1.028, 21.278], ["Mo", 2.031, 1.959, 21.276], ["Mo", 5.017, -2.024, 22.837], ["Mo", 4.02, 0.965, 22.834], ["Mo", 8.006, -1.029, 22.837], ["Mo", 7.011, 1.96, 22.834], ["Mo", 1.032, -0.033, 22.837]], "upper_crystal": {"fills_the_heights_above_A": 23.63, "vectors_A": [[2.9891, 0.9964, 0.0], [-0.9964, 2.9891, 0.0], [-0.9964, -1.9927, 1.5754]], "atoms_A": [["Mo", 7.011, 1.961, 19.691]]}}, "run_times": ["r²SCAN relaxation between two leads, in our DFT code (106 atoms): 16 s on one H200.", "r²SCAN relaxation of a bicrystal and its third vector, in our DFT code, 4 runs (82 to 164 atoms): 91 to 594 s each on 32 vCPUs (AMD EPYC 9755, Intel Xeon).", "r²SCAN relaxation between two leads, in our DFT code, 2 runs (106 to 212 atoms): 360 to 1,279 s each on 32 vCPUs (AMD EPYC 9755, Intel Xeon).", "r²SCAN transmission in our DFT code (332 atoms): 680 s on one H100.", "PBEsol transmission in our DFT code (332 atoms): 564 s on one H100.", "LAK transmission in our DFT code, 2 runs (166 to 332 atoms): 234 to 814 s each on one H100.", "r²SCAN transmission in our DFT code, 2 runs (166 atoms): 4,591 to 4,973 s each on 32 vCPUs (AMD EPYC 9755).", "PBEsol transmission in our DFT code, 2 runs (166 atoms): 3,987 to 4,577 s each on 32 vCPUs (AMD EPYC 9755).", "LAK transmission in our DFT code (166 atoms): 3,722 s on 32 vCPUs (Intel Xeon)."]}